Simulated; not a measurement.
{"formula": "K2YAcSe4", "space_group": "P2/m", "property": "effective masses", "method": {"name": "r²SCAN+rVV10 without spin–orbit coupling or phonons, as the bare bands' conductivity masses, averaged over each edge's carriers at 300 K", "program": "The DFT code and BoltzTraP2 26.3.1", "known_error": "In our tests against HSE06 with spin–orbit coupling, r²SCAN's mean masses were 8% off for the electrons of 12 semiconductors and 13% off for the holes of nine, which were mostly too light."}, "notes": ["A carrier's mass is the harmonic mean over directions.", "The distance to the next band is the least at one k-point, among the states within 0.1 eV of the edge.", "Spin–orbit coupling on its heavy atoms can change the masses markedly.", "Coordinates of k are in the reciprocal axes of the conventional cell.", "The remaining notes are on the crystal's structure and ground state.", "The gap in r²SCAN+rVV10 is typically 20 to 30% too narrow, by our tests.", "With spin–orbit coupling a gap in r²SCAN+rVV10 is usually too narrow, so it needn't be nearer the real one than the gap without."], "structure": {"cell": {"a": 7.579, "b": 4.365, "c": 7.981, "beta": 108.37}, "sites": [["K", "1a", 0, 0, 0], ["K", "1e", 0.5, 0.5, 0], ["Y", "1f", 0, 0.5, 0.5], ["Ac", "1g", 0.5, 0, 0.5], ["Se", "2m", 0.2208, 0, 0.7104], ["Se", "2n", 0.2422, 0.5, 0.2816]], "relaxed_in": "r²SCAN+rVV10", "starting_structure": "a calculated one from the Alexandria database"}, "values": {"electron_mass_mₑ": 0.6, "electron_masses_by_direction_mₑ": {"at 6° from a": 0.51, "along b": 0.54, "at 6° from the normal to the ab plane": 0.83}, "electron_density_of_states_mass_mₑ": 0.78, "effective_density_of_conduction_states_at_300_K_per_cm3": 1.7e+19, "conduction_bottom_at": "zone-boundary point k = (0.5, 0.5, −0.5)", "distance_to_the_next_conduction_band_eV": 0.09, "hole_mass_mₑ": 0.94, "hole_masses_by_direction_mₑ": {"at 4° from a": 0.58, "along b": 0.91, "at 4° from the normal to the ab plane": 2.9}, "hole_density_of_states_mass_mₑ": 1.2, "effective_density_of_valence_states_at_300_K_per_cm3": 3.3e+19, "valence_top_at": "Γ", "distance_to_the_next_valence_band_eV": 0.01}, "ground_state": {"method": "r²SCAN+rVV10", "program": "dft", "energy_above_hull_meV_per_atom": 23, "magnetic_order": "none"}, "run_times": {"this_property": ["r²SCAN+rVV10 single point with band energies, 5 runs (8 atoms, 36 k-points): from 10 s (bands at 72 k-points) to 29 s (bands at 320 k-points) on 16 vCPUs (Intel Xeon), summing to 1.8 min.", "BoltzTraP2, band interpolation and Boltzmann transport (8 atoms, 6 bands, 572 irreducible k-points): 6 s on 4 vCPUs (AMD EPYC).", "Together these used 28 vCPU-minutes."]}}